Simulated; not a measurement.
{"film": "NiSi", "face": "NiSi(111)", "precursor": "Ni(CH2CHCH2)2", "co_reactants": ["Si2H6"], "about": "A calculated cycle of thermal atomic layer deposition (ALD), in growth on one face of the film itself, so it says nothing of nucleation on another material. Its values are calculated, and use a measurement only where they say so. The precursor and the process may never have been tried, and volatility wasn't calculated. * marks an adsorbed species, (g) a gas and (s) a solid. Formulas show which atoms are joined, and no multiple bonds.", "caveat": "In rev-vdW-DF2's tests of this slab with Cl, CO and an adatom, a finer k-mesh than the energies' moved an energy of adsorption by up to 0.01 eV (0.8%), a wider cell (where the site was the same) by 0.009 eV (0.7%), and more held layers by 0.03 eV (2.3%), where the percentages are of those energies' mean size.", "series": ["Thermal ALD on NiSi(111) with Si2H6, in which the metal's precursor changes", "Thermal ALD on NiSi(111) from Ni(CH2CHCH2)2, in which the co-reactant changes", "Thermal ALD from Ni(CH2CHCH2)2 and Si2H6, in which the film or its face changes"], "conditions": "Ni(CH2CHCH2)2 at 10 Pa for 2 s, then Si2H6 at 100 Pa for 10 s, each followed by 5 s in vacuum.", "method": {"slab": "The slab was cut from the crystal at rev-vdW-DF2's lattice (a = 5.156, b = 3.364, c = 5.600 Å), and is 8.2 Å thick, with its lowest 57% of atoms held and Ni and Si outermost. In rev-vdW-DF2 it had the lowest surface energy, by only 1 to 3%, of 39 endings of 9 low-index faces that aren't polar, each in its smallest cell, at chemical potentials midway between those of the film's equilibria with its two neighbouring solids.", "dft": "Plane-wave PAW DFT in our DFT code. Each adsorbed fragment and each step was calculated alone on a slab about 11 to 14 Å wide. Learned potentials proposed poses and paths, and rev-vdW-DF2 gave the structures and the adsorbates' harmonic vibrations. r²SCAN+rVV10, optB88-vdW and RPBE are single points on those. optB88-vdW is close kin to rev-vdW-DF2, so their agreement shows little. RPBE has no dispersion, and can leave a molecule unbound on those structures, which acts as a false barrier to its landing, so its kinetics means little for bulky precursors.", "network": "The steps were listed by rule: the loss of each ligand, the scissions of small fragments, chosen transfers of H and of ligands, and the ways to volatile products. A step outside that list may be faster. A metal complex or silane that any of our cycles doses is taken only in the pose in which it lands, even where a step makes it on the face. Some have a form that is lower by 0.2 to about 2 eV, so such a step can be far too slow. A larger ligand breaks down only by the one or two routes that a rough search with the learned potential PET-MAD found easiest, and takes H in one order. That choice matters: for one Ru precursor, adding other cycles' carbon fragments cut the growth 7 to 600 times, and the precursor's own deposition thousands of times.", "rates": "Harmonic transition-state theory, on the adsorbates' own modes less a saddle's lowest, with those under 50 cm⁻¹ raised to that, and ideal gases with their full entropy. There's no tunnelling, and equivalent paths count once. Diffusion and a molecule's landing in its adsorbed state are assumed to have no barrier. An atom joins or leaves a solid, with no barrier, as a bare adatom. On a flat face a lone one usually lies well above the solid, so the last ligand may leave more easily at a real step or island. A metal atom can also do so with one of the face's O, as at a kink, and in a further run with one halogen. Either can give etching, which may or may not be real. Where DFT's layers of a compound film's own elements, or of Al or Zn, gather into islands, atoms also pass straight between those and the solids, which can speed etching as well as growth, though a step's values are a lone adatom's. Other atoms first have to leave theirs.", "simulation": "Our own mean-field rate equations, with 15 sites a nm² and nothing fitted to measurements, ran from the clean face for up to 100 cycles. Residues can go on building up for thousands, so even a growth that isn't marked as still changing may later fall, or stop. By-products never return, one with a metal, Si or B but no C or H leaves no faster than its vapour pressure in that functional allows (where it isn't also a reactant, and the calculated solids and 100 Pa of O2 can make it up; RPBE's is often many powers of ten above the others', and can give false etching), and the face keeps its structure. In a cycle, residues stay on top and block the face, and a solid that their chemical potentials favour is only noted. The precursor was also run by itself, on the steps that all its cycles on this face share, and once more with its metal's carbides, nitrides, oxides and phosphides free to grow and one atomic layer of the film within reach. Any carbon of its own can also become graphite, with no barrier, in a third such run, and in no other. In those three its own O, and its N except on a nitride, are crowded as its other fragments are. No other solid has a surface of its own, so the model can miss the growth of an oxide that ends a real window. The cycles ended sooner only where they repeated exactly, or were very slow to integrate. Any others are marked as still changing if their deposit varied by over 5% plus 0.005 atoms a nm² in the last 30, unless they swing. A swing's mean can depend on the time steps. The metal and each calculated compound of the film's two elements can grow, with no barrier to nucleation or to mixing, though a bare metal atom reaches a compound only through its pure solid, and one atomic layer of the earlier film can react in each cycle, or in the whole of a reactant's run by itself. Many windows rest on that depth. Si or B that nothing takes up stays adsorbed, so its dose limits itself by assumption. Bare foreign adatoms that are under 1e-20 a site name no solid, unless the face also holds islands of them, or bare carbon chains.", "crowding": "A fragment's binding weakens as in DFT's layers of it, or of one with the same two or more atoms other than H, and steeply beyond the densest, which a small cell can make too sharp for a large ligand. Any other, and NH3, is raised by the layer's spreading pressure times its van der Waals footprint, and if it's volatile by at most its binding. Any attraction in DFT's layers is left out, unless single atoms gather into islands. A gas with a calculated vapour pressure counts as volatile above 1e-4 Pa, a sharp switch that can itself start or stop the growth. Only this cycle's own layers lend their curves, so another cycle on this face may crowd the same fragment differently. A molecule that may lie on top of the layer takes almost no room, so one that evaporates slowly can pile up past a layer. A metal complex's saddle is raised as its reactants are, and any other by the mean of its two sides. There are no hydrogen bonds between unlike species, so NH3 and H2O are hindered too much. In 5678 of our rev-vdW-DF2 calculations of a fragment or a saddle in a layer of another, made after this rule was chosen, the mean rise was 0.52 eV, and 0.80 eV by this rule, whose mean error was 0.50 eV (77% of the rises' mean size). 40% of those layers were of O, CO, Cl or F, and 75% on pure metals. A full layer can jam, since a step's products need their whole size in it, which can give a false lack of growth. Growth can be very sensitive to those sizes: making one residue 7% smaller cut one cycle's a hundredfold, and giving fragments that differ only in H their own sizes, in place of one, moved some onsets by over 200 K, in several functionals alike. The model also assumes that H crowds only H, that bare metal atoms crowd only each other, that a co-reactant's own O, N, halogen, Si, B, Al or Zn species crowd only each other (but for O beside a halide or oxide precursor), and that all the rest crowd each other. In DFT's layers those groups do crowd each other. The assumption stands in for a real layer's defects and for reactions on top of it, so the groups' amounts can add up to more than a real face holds. One further run has a single group. Where a layer was calculated in two cells, and its lone fragment binds more strongly in the wider one than in the narrower, that gain is left out, as is any smaller repulsion."}, "checks_against_measurements": ["This model missed our pass mark against published processes (70% of each outcome right, and temperatures within 50 K, better than guessing their median and 75% in order). So did an earlier version, whose cases guided its changes. It ran at its own doses, on flat faces, and is fitted to no case, but wasn't built blind to any. Growth counted, self-limited or not, at any temperature that the paper tried, unless one foreign solid stayed favoured. The figures are rev-vdW-DF2's. Its new cases are too few for a pass. Of 6 processes that grew the metal, it grew it in 3, but all of those are just old cases with one more dose. In 6 that grew an oxide or a nitride, it grew no metal, but nothing else either. For 7 precursors, its temperatures of decomposition were a mean 219 K from the published ones (42% of the absolute temperature; +162 K with its sign), or 120 K (23%; +40 K) if their carbon can become graphite, against 85 K for guessing their median. Many of the published ones are only upper bounds, and one is disputed. On the old cases, which are no test of the changes, it grew the metal in 19 of the 24 that did (RPBE in 4, and rev-vdW-DF2 in 2 if every adsorbate crowds every other), and wrongly in 3 of the 11 that didn't. It was off by 78 K (16%; +58 K) in 18 lowest reported temperatures of growth, against 47 K for guessing, and by 267 K (50%; +255 K) in 8 of decomposition, or 126 K (24%; +37 K) with graphite, against 86 K. Temperatures outside 50 to 650 °C count as those ends, and without graphite 9 of the 15 precursors didn't decompose below 650 °C. Most of the processes that grew the metal burn the ligands of Ru, Rh or Ir, and none confirms the model's growth from a chloride, or of a silicide or an aluminide.", "Against the tabulated enthalpies of 26 whole reactions of 12 precursors (halides, carbonyls and RuO₄), for each molecule of precursor, the mean absolute error was 1.57 eV (47% of the mean size) in rev-vdW-DF2, 1.59 (47%) in r²SCAN+rVV10, 1.94 (57%) in optB88-vdW and 1.76 (52%) in RPBE. Every one was too far uphill in every method, so the methods' spread doesn't show this error. VASP repeated three of them in all but RPBE, and was a further 0.05 to 0.36 eV uphill (2% to 13% of the error). In rev-vdW-DF2, 93 differences between them of over 0.3 eV (5.1 on average) were 15% off, and 95% had the right sign. So rev-vdW-DF2 missed our pass mark (0.5 eV and 15%). For 3 that burn two precursors' ligands, the mean absolute error was 5.53 eV (8.9% of the mean size) in rev-vdW-DF2, 4.46 (7.1%) in r²SCAN+rVV10, 5.67 (9.1%) in optB88-vdW and 4.88 (7.8%) in RPBE. So rev-vdW-DF2 missed our pass mark (the same).", "Against 15 barriers of small molecules on Ru, Rh, Ir and NiAl, derived from measurements (three are those of functionals that match molecular beams, one of them RPBE), the mean absolute error was 0.41 eV (46% of the mean size) in rev-vdW-DF2, 0.50 (55%) in r²SCAN+rVV10, 0.35 (39%) in optB88-vdW and 0.16 (18%) in RPBE. On average rev-vdW-DF2 put the 7 from the gas 0.56 eV (77%) too low, the 5 splittings on the surface 0.29 eV (31%) too low and the 3 recombinations 0.28 eV (22%) too high. In rev-vdW-DF2, 29 differences between them of over 0.2 eV (0.87 on average) were 58% off, and 86% had the right sign. So rev-vdW-DF2 missed our pass mark (0.2 eV and 25%, with differences under 50% off and 85% right in sign). RPBE met it. Trends between faces are barely tested. No measured case had a halogen, a precursor or a large ligand, or was on Mo or a silicide.", "Against 9 binding energies of H, O and small molecules on Ru, Rh and Ir, derived from measurements, the mean absolute error was 0.33 eV (29% of the mean size) in rev-vdW-DF2, 0.49 (43%) in r²SCAN+rVV10, 0.33 (29%) in optB88-vdW and 0.29 (25%) in RPBE. In rev-vdW-DF2, all of them were too strong. RPBE's error is mostly that of NH₃ and two alkanes, which it binds too weakly or not at all. In rev-vdW-DF2, 7 differences between them of over 0.2 eV (0.61 on average) were 25% off, and 100% had the right sign. So rev-vdW-DF2 missed our pass mark (0.2 eV and 25%, with differences under 50% off and 85% right in sign). Trends between faces are barely tested. No measured case had a halogen, a precursor or a large ligand, or was on Mo or a compound."], "this_network": {"fragments": 39, "steps": {"with a saddle": 54, "with no saddle on their lowest proposed path": 1}, "layers": 11}, "how_steps_are_given": "Each functional's list is the reaction energy and the barrier (electronic, in eV), and log10 of the rate constant per second at 200, 300 and 400 °C. All are for the bare face, and count from reactants that lie apart, so crowding changes them. A rate is the constant times each reactant's coverage, and a landing's is for one site at its dose's pressure. The bonds and the prefactor are rev-vdW-DF2's, and the prefactor goes with the electronic barrier at 300 °C. The lists of fastest steps rank only scissions, chosen transfers and desorption, and not additions or most other reverse steps, which may be faster.", "cycle": {"simulation": "rev-vdW-DF2's at 300 °C", "outcome": "growth, off the film's composition, with solid C favoured; the deposit rises steeply with a longer dose of Ni(CH2CHCH2)2, to several layers", "its last cycle's balance for each Ni atom, to two figures, without traces but with side reactions, which an endless supply of gas can make huge": "Ni(CH2CHCH2)2(g) + Si2H6(g) → NiSi2(s) + 3 C2H2(g) + 5 H2(g)", "route": "One closed route along that cycle's net flows, for one unit of NiSi2. Others run beside it, so its net reaction needn't be the balance.", "net": {"reaction": "Ni(CH2CHCH2)2(g) + Si2H6(g) → NiSi2(s) + 3 C2H2(g) + 5 H2(g)", "electronic energy, and free energy at 200, 300 and 400 °C with each gas at 1 bar, in eV": {"rev-vdW-DF2": [4.65, 0.32, -0.44, -1.21], "r²SCAN+rVV10": [5.1, 0.77, 0.01, -0.76], "optB88-vdW": [4.78, 0.44, -0.32, -1.09], "RPBE": [4.77, 0.44, -0.32, -1.09]}, "agreement": "The functionals disagree on the sign at 300 °C, where they differ by up to 0.45 eV, or 165% of its mean size.", "by_other_methods": {"about": "Enthalpy at 298 K, partly from measurement. The gases and the solid's free atoms are in each method, in Gaussians, with rev-vdW-DF2's vibrations. The atoms condense by their elements' measured enthalpies of sublimation (CRC Handbook, 2000), and a compound forms from its elements in rev-vdW-DF2. It has no spin–orbit coupling, whose lowering of a heavy atom would put deposition further downhill. No rate or simulation uses it. Against the tabulated enthalpies of 12 reductions of gaseous halides and oxides by H₂, the mean absolute error was 0.46 eV (20% of the mean size) in ωB97M-V, 0.55 (23%) in ωB97M(2) and 0.35 (15%) in CCSD(T). So ωB97M-V missed our pass mark (0.5 eV and 15%). On the 26 reactions by which the slabs' methods were checked, the mean absolute error was 0.72 eV (21% of the mean size) in ωB97M-V, 0.85 (25%) in ωB97M(2) and 0.32 (9.4%) in CCSD(T). On the 3 that burn ligands, the mean absolute error was 1.68 eV (2.7% of the mean size) in ωB97M-V, 1.68 (2.7%) in ωB97M(2) and 0.32 (2.1%) in CCSD(T) (on the 1 that gave a value). No scored case had Rh or Ir. The double hybrid ωB97M(2) can break down on Ni and Co complexes: it gives 4.0 eV for Ni(CO)4 → Ni + 4 CO, over twice CCSD(T)'s 1.9. No scored case had Co.", "enthalpy_at_25_°C_eV": {"CCSD(T)": 3.59, "ωB97M-V": 3.23, "ωB97M(2)": 4.82}}}, "doses": [{"dose": "Ni(CH2CHCH2)2", "sum": "Ni(CH2CHCH2)2(g) + 2 Si* → NiSi2(s) + 3 C2H2(g) + 2 H2(g)", "steps": [{"step": "Ni(CH2CHCH2)2(g) → Ni(CH2CHCH2)2*", "rev-vdW-DF2": [-3.2, 0.0, 3.8, 3.8, 3.8], "r²SCAN+rVV10": [-3.56, 0.0, 3.8, 3.8, 3.8], "optB88-vdW": [-3.25, 0.0, 3.8, 3.8, 3.8], "RPBE": [-1.78, 0.0, 3.8, 3.8, 3.8]}, {"step": "Ni(CH2CHCH2)2* → Ni(CH2CHCH2)* + CH2CHCH2*", "rev-vdW-DF2": [-1.67, 0.6, 6.6, 7.7, 8.4], "r²SCAN+rVV10": [-1.85, 0.63, 6.3, 7.4, 8.1], "optB88-vdW": [-1.61, 0.67, 5.8, 7.0, 7.8], "RPBE": [-1.55, 0.82, 4.3, 5.7, 6.7], "bonds_at_the_saddle": "Ni–C 2.45 Å", "log10_prefactor": 12.9}, {"step": "Ni(CH2CHCH2)* → Ni* + CH2CHCH2*", "rev-vdW-DF2": [-0.61, 0.9, 2.8, 4.4, 5.6], "r²SCAN+rVV10": [-0.73, 0.92, 2.5, 4.3, 5.5], "optB88-vdW": [-0.56, 0.96, 2.1, 3.9, 5.2], "RPBE": [-0.5, 1.05, 1.2, 3.1, 4.5], "bonds_at_the_saddle": "Ni–C 3.09 Å", "log10_prefactor": 12.3}, {"step": "CH2CHCH2* → CH2CHCH* + H*", "times": "2", "rev-vdW-DF2": [0.37, 1.31, 1.2, 3.3, 4.8], "r²SCAN+rVV10": [0.28, 1.34, 0.8, 3.0, 4.6], "optB88-vdW": [0.37, 1.38, 0.4, 2.6, 4.2], "RPBE": [0.34, 1.39, 0.3, 2.6, 4.2], "bonds_at_the_saddle": "C–H 1.76 Å", "log10_prefactor": 14.8}, {"step": "CH2CHCH* → CHCHCH* + H*", "times": "2", "rev-vdW-DF2": [-0.31, 0.84, 5.8, 7.1, 8.0], "r²SCAN+rVV10": [-0.37, 0.89, 5.2, 6.6, 7.6], "optB88-vdW": [-0.37, 0.87, 5.4, 6.8, 7.7], "RPBE": [-0.31, 0.9, 5.1, 6.5, 7.5], "bonds_at_the_saddle": "C–H 1.58 Å", "log10_prefactor": 14.4}, {"step": "CHCHCH* → C2H2* + CH*", "times": "2", "rev-vdW-DF2": [0.18, 1.6, -3.5, -0.6, 1.4], "r²SCAN+rVV10": [0.06, 1.6, -3.4, -0.6, 1.4], "optB88-vdW": [0.27, 1.67, -4.2, -1.2, 0.9], "RPBE": [0.25, 1.78, -5.3, -2.2, 0.1], "bonds_at_the_saddle": "C–C 2.24 Å", "log10_prefactor": 13.5}, {"step": "2 CH* → C2H2*", "rev-vdW-DF2": [-0.19, 1.48, -3.1, -0.3, 1.6], "r²SCAN+rVV10": [-0.15, 1.59, -4.2, -1.2, 0.9], "optB88-vdW": [-0.2, 1.5, -3.3, -0.5, 1.5], "RPBE": [-0.3, 1.45, -2.7, 0.0, 1.9], "bonds_at_the_saddle": "C–C 2.11 Å", "log10_prefactor": 12.7}, {"step": "C2H2* → C2H2(g)", "times": "3", "rev-vdW-DF2": [2.81, 2.81, -11.8, -6.8, -3.2], "r²SCAN+rVV10": [3.17, 3.17, -15.7, -9.9, -5.9], "optB88-vdW": [2.72, 2.72, -10.8, -5.9, -2.5], "RPBE": [2.24, 2.24, -5.7, -1.7, 1.1], "log10_prefactor": 18.0}, {"step": "2 H* → H2*", "times": "2", "rev-vdW-DF2": [1.15, 1.33, -0.4, 2.0, 3.7], "r²SCAN+rVV10": [1.43, 1.52, -2.3, 0.4, 2.3], "optB88-vdW": [1.15, 1.39, -1.0, 1.5, 3.2], "RPBE": [1.08, 1.35, -0.6, 1.8, 3.5], "bonds_at_the_saddle": "H–H 0.88 Å", "log10_prefactor": 13.7}, {"step": "H2* → H2(g)", "times": "2", "rev-vdW-DF2": [0.07, 0.07, 10.9, 10.9, 10.8], "r²SCAN+rVV10": [0.06, 0.06, 11.0, 11.0, 10.9], "optB88-vdW": [0.08, 0.08, 10.7, 10.7, 10.7], "RPBE": [-0.02, 0.0, 11.8, 11.6, 11.4], "log10_prefactor": 11.5}, {"step": "Ni* → Ni(s)", "reaction_energy_eV": {"rev-vdW-DF2": 0.51, "r²SCAN+rVV10": 0.51, "optB88-vdW": 0.49, "RPBE": 0.59}}, {"step": "1/2 Ni(s) + Si* → 1/2 NiSi2(s)", "times": "2", "reaction_energy_eV": {"rev-vdW-DF2": -0.02, "r²SCAN+rVV10": 0.07, "optB88-vdW": -0.04, "RPBE": 0.0}}]}, {"dose": "Si2H6", "sum": "Si2H6(g) → 3 H2(g) + 2 Si*", "steps": [{"step": "Si2H6(g) → Si2H6*", "rev-vdW-DF2": [-0.45, 0.0, 5.0, 5.0, 4.7], "r²SCAN+rVV10": [-0.6, 0.0, 5.0, 5.0, 4.9], "optB88-vdW": [-0.31, 0.0, 4.3, 3.8, 3.6], "RPBE": [0.38, 0.38, -3.0, -2.2, -1.6]}, {"step": "Si2H6* → SiH3SiH2* + H*", "note": "Its lowest proposed path had no saddle. Any further barrier is the height of a pose on that path over the lowest one.", "rev-vdW-DF2": [-1.25, 0.0, 13.0, 13.1, 13.1], "r²SCAN+rVV10": [-1.34, 0.0, 13.0, 13.1, 13.1], "optB88-vdW": [-1.45, 0.0, 13.0, 13.1, 13.1], "RPBE": [-1.41, 0.0, 13.0, 13.1, 13.1], "log10_prefactor": 13.1}, {"step": "SiH3SiH2* → SiH2* + SiH3*", "rev-vdW-DF2": [-0.59, 0.11, 10.5, 10.7, 10.8], "r²SCAN+rVV10": [-0.69, 0.06, 11.1, 11.2, 11.2], "optB88-vdW": [-0.55, 0.29, 8.6, 9.1, 9.5], "RPBE": [-0.55, 0.3, 8.5, 9.0, 9.4], "bonds_at_the_saddle": "Si–Si 3.02 Å", "log10_prefactor": 11.7}, {"step": "SiH3* → SiH2* + H*", "rev-vdW-DF2": [-0.44, 0.41, 8.4, 9.1, 9.5], "r²SCAN+rVV10": [-0.56, 0.31, 9.4, 9.9, 10.3], "optB88-vdW": [-0.39, 0.54, 7.0, 7.9, 8.6], "RPBE": [-0.4, 0.5, 7.4, 8.2, 8.8], "bonds_at_the_saddle": "Si–H 2.18 Å", "log10_prefactor": 12.6}, {"step": "SiH2* → SiH* + H*", "times": "2", "rev-vdW-DF2": [-0.92, 0.3, 9.6, 10.0, 10.4], "r²SCAN+rVV10": [-1.16, 0.25, 10.1, 10.5, 10.8], "optB88-vdW": [-0.81, 0.41, 8.3, 9.0, 9.5], "RPBE": [-0.87, 0.34, 9.1, 9.6, 10.0], "bonds_at_the_saddle": "Si–H 1.81 Å", "log10_prefactor": 12.7}, {"step": "SiH* → Si* + H*", "times": "2", "rev-vdW-DF2": [-0.28, 0.56, 7.5, 8.5, 9.2], "r²SCAN+rVV10": [-0.32, 0.56, 7.5, 8.5, 9.2], "optB88-vdW": [-0.27, 0.62, 6.9, 8.0, 8.8], "RPBE": [-0.26, 0.6, 7.1, 8.2, 8.9], "bonds_at_the_saddle": "Si–H 2.02 Å", "log10_prefactor": 13.5}, {"step": "2 H* → H2*", "times": "3", "values": "as above"}, {"step": "H2* → H2(g)", "times": "3", "values": "as above"}]}]}, "competing_reactions": {"fastest_steps_of_each_reactant_and_ligand": {"Ni(CH2CHCH2)2*": [{"step": "Ni(CH2CHCH2)2* → Ni(CH2CHCH2)* + CH2CHCH2*", "values": "as above"}, {"step": "Ni(CH2CHCH2)2* → Ni(CH2CHCH2)(CH2CHCH)* + H*", "rev-vdW-DF2": [-0.7, 1.21, 1.9, 3.8, 5.2], "r²SCAN+rVV10": [-0.88, 1.24, 1.6, 3.6, 5.0], "optB88-vdW": [-0.68, 1.21, 1.9, 3.8, 5.2], "RPBE": [-0.64, 1.26, 1.4, 3.4, 4.9], "bonds_at_the_saddle": "C–H 1.66 Å", "log10_prefactor": 14.5}, {"step": "Ni(CH2CHCH2)2* + H* → Ni(CH2CHCH2)* + CH3CHCH2*", "rev-vdW-DF2": [-1.08, 1.5, -2.4, 0.4, 2.3], "r²SCAN+rVV10": [-1.1, 1.76, -5.1, -1.9, 0.4], "optB88-vdW": [-1.05, 1.55, -2.9, 0.0, 2.0], "RPBE": [-1.13, 1.68, -4.3, -1.2, 0.9], "bonds_at_the_saddle": "Ni–C 2.15 Å, C–H 1.85 Å", "log10_prefactor": 13.6}, {"step": "Ni(CH2CHCH2)2* → Ni(CH2CHCH2)2(g)", "rev-vdW-DF2": [3.2, 3.2, -15.1, -9.3, -5.3], "r²SCAN+rVV10": [3.56, 3.56, -18.9, -12.4, -7.9], "optB88-vdW": [3.25, 3.25, -15.6, -9.7, -5.6], "RPBE": [1.78, 1.78, 0.0, 3.2, 5.3], "log10_prefactor": 18.9}], "Si2H6*": [{"step": "Si2H6* → SiH3SiH2* + H*", "values": "as above"}, {"step": "Si2H6* → Si2H6(g)", "rev-vdW-DF2": [0.45, 0.45, 12.2, 12.9, 13.1], "r²SCAN+rVV10": [0.6, 0.6, 10.6, 11.6, 12.3], "optB88-vdW": [0.31, 0.31, 13.0, 13.1, 13.1], "RPBE": [-0.38, 0.0, 13.0, 13.1, 13.1], "log10_prefactor": 16.9}, {"step": "Si2H6* → 2 SiH3*", "rev-vdW-DF2": [-1.41, 0.53, 7.5, 8.5, 9.1], "r²SCAN+rVV10": [-1.47, 0.53, 7.6, 8.5, 9.1], "optB88-vdW": [-1.6, 0.59, 6.9, 8.0, 8.7], "RPBE": [-1.56, 0.62, 6.6, 7.7, 8.4], "bonds_at_the_saddle": "Si–Si 2.72 Å", "log10_prefactor": 13.1}], "CH2CHCH2*": [{"step": "CH2CHCH2* → CH2CHCH* + H*", "values": "as above"}]}, "the_precursor_alone": {"about": "One dose and purge of the precursor on the clean face at 400 °C, in rev-vdW-DF2's simulation.", "gases_given_off_less_taken_up_per_nm2": {"C2H2(g)": 67, "H2(g)": 50, "Ni(CH2CHCH2)2(g)": -24, "CH3CHCH2(g)": 0.72, "CH3(g)": 0.027}, "left_on_each_nm2": {"Ni*": 7.8, "C2*": 3.5, "C*": 0.24}, "one_of_its_routes": "Ni(CH2CHCH2)2(g) → Ni* + 3 C2H2(g) + 2 H2(g)", "steps": [{"step": "Ni(CH2CHCH2)2(g) → Ni(CH2CHCH2)2*", "values": "as above"}, {"step": "Ni(CH2CHCH2)2* → Ni(CH2CHCH2)* + CH2CHCH2*", "values": "as above"}, {"step": "Ni(CH2CHCH2)* → Ni(CH2CHCH)* + H*", "rev-vdW-DF2": [-0.17, 1.23, 1.3, 3.3, 4.8], "r²SCAN+rVV10": [-0.31, 1.22, 1.5, 3.5, 4.9], "optB88-vdW": [-0.14, 1.3, 0.5, 2.7, 4.3], "RPBE": [-0.03, 1.38, -0.3, 2.1, 3.7], "bonds_at_the_saddle": "C–H 1.75 Å", "log10_prefactor": 14.2}, {"step": "Ni(CH2CHCH)* → Ni* + CH2CHCH*", "rev-vdW-DF2": [-0.07, 0.68, 5.5, 6.7, 7.6], "r²SCAN+rVV10": [-0.13, 0.59, 6.4, 7.5, 8.3], "optB88-vdW": [-0.06, 0.73, 5.0, 6.3, 7.3], "RPBE": [-0.12, 0.74, 4.9, 6.2, 7.2], "bonds_at_the_saddle": "Ni–C 2.69 Å", "log10_prefactor": 12.8}, {"step": "CH2CHCH2* → CH2CHCH* + H*", "values": "as above"}, {"step": "CH2CHCH* → CHCHCH* + H*", "times": "2", "values": "as above"}, {"step": "CHCHCH* → C2H2* + CH*", "times": "2", "values": "as above"}, {"step": "2 CH* → C2H2*", "values": "as above"}, {"step": "C2H2* → C2H2(g)", "times": "3", "values": "as above"}, {"step": "2 H* → H2*", "times": "2", "values": "as above"}, {"step": "H2* → H2(g)", "times": "2", "values": "as above"}]}, "by_thermodynamics": {"about": "Each reactant's most favourable overall reaction by itself or with the film, whatever its rate, among the calculated solids and this network's gases, by rev-vdW-DF2's free energy at 300 °C.", "Ni(CH2CHCH2)2": {"reaction": "13 NiSi(s) + Ni(CH2CHCH2)2(g) → 7 Ni2Si(s) + 6 SiC(s) + 5 H2(g)", "electronic energy, and free energy at 200, 300 and 400 °C with each gas at 1 bar, in eV": {"rev-vdW-DF2": [-2.92, -5.7, -6.09, -6.47], "r²SCAN+rVV10": [-3.6, -6.38, -6.77, -7.15], "optB88-vdW": [-3.31, -6.09, -6.49, -6.87], "RPBE": [-0.91, -3.69, -4.08, -4.46]}, "agreement": "The functionals agree on the sign at 300 °C, where they differ by up to 2.69 eV, or 46% of its mean size."}, "Si2H6": {"reaction": "2 NiSi(s) + Si2H6(g) → 2 NiSi2(s) + 3 H2(g)", "electronic energy, and free energy at 200, 300 and 400 °C with each gas at 1 bar, in eV": {"rev-vdW-DF2": [-0.56, -1.57, -1.75, -1.94], "r²SCAN+rVV10": [-0.69, -1.7, -1.88, -2.07], "optB88-vdW": [-0.3, -1.3, -1.49, -1.68], "RPBE": [-0.16, -1.17, -1.35, -1.54]}, "agreement": "The functionals agree on the sign at 300 °C, where they differ by up to 0.53 eV, or 33% of its mean size."}}, "decomposition_in_the_gas": {"method": "Single points in Gaussian bases in our DFT code, on PBE0-D3(BJ) structures, for the single steps that a search with the learned potential OrbMol-v2 found likeliest. Saddles have transition-state theory's rates, and bonds that break without one a ceiling, from rejoining at every collision. The rates are for 10 Pa of the vapour in 100 Pa of N2, and are forward ones alone, so less is lost where the products rejoin. Surfaces, chains and routes of several steps aren't counted, and can be far faster. Against 5 measured rates of silanes' and aluminium alkyls' eliminations at high pressure, the rates were off by a mean factor of 18.1 in ωB97M-V, 19.8 in PBE0-D3(BJ) and 86.0 in r²SCAN-D4. As free-energy barriers, in ωB97M-V, 8 differences between them of over 0.2 eV (0.68 on average) were 29% off, and 100% had the right sign. So ωB97M-V missed our pass mark (tenfold, with differences under 50% off and 85% right in sign). No transition metal's rate was checked, nor the slowing at low pressure. These rates aren't in the simulation.", "Ni(CH2CHCH2)2": {"fastest_at_400_°C": "Ni(CH2CHCH2)2 → Ni + CH2CHCH2CH2CHCH2", "doubts": ["Some of these results are doubtful; see the notes after them."], "log10 of a ceiling on the calculated channels' forward rate per second at 200, 300 and 400 °C": {"ωB97M-V": [-9.1, -4.5, -1.2], "PBE0-D3(BJ)": [-11.0, -6.0, -2.5], "r²SCAN-D4": [-18.6, -11.8, -7.0], "ωB97M(2)": [-25.7, -17.7, -12.1], "CCSD(T)": [-18.4, -12.1, -7.7]}, "notes_on_the_results": {"doubts": ["The fastest channel, Ni(CH2CHCH2)2 → Ni + CH2CHCH2CH2CHCH2, needs a change of spin, so its real rate may be lower by many powers of ten.", "ωB97M-V's energy of Ni(CH2CHCH2)2 → Ni + CH2CHCH2CH2CHCH2 is 84 kJ/mol below CCSD(T)'s 334 (both electronic), so the main value is unsure.", "The energy of Ni(CH2CHCH2)2 → Ni + CH2CHCH2CH2CHCH2 by ωB97M(2) lies 66 kJ/mol outside the other functionals' 250 to 357 (all electronic). Either side may be wrong."]}}, "Si2H6": {"fastest_at_400_°C": "Si2H6 → SiH4 + SiH2", "doubts": ["Some of these results are doubtful; see the notes after them."], "log10 of the calculated channels' forward rate per second at 200, 300 and 400 °C": {"ωB97M-V": [-7.6, -3.8, -1.2], "PBE0-D3(BJ)": [-9.8, -5.4, -2.5], "r²SCAN-D4": [-9.9, -5.5, -2.6], "ωB97M(2)": [-8.0, -4.1, -1.5], "CCSD(T)": [-8.0, -4.1, -1.5]}, "notes_on_the_results": {"doubts": ["This molecule is one of the check's. At 327 °C and high pressure, ωB97M-V's rate for single molecules is 25 times too fast."]}}}}, "simulated_growth": {"about": "Simulated every 25 °C. Growth is the metal's atoms a nm² in the last cycle, and counts from 0.15. It's unlimited, as in chemical vapour deposition, if it's over 30 or if a dose of the precursor by itself still deposits over a quarter as much after 200 to 1,900 s of it, on the shared steps, which lack any traps or routes that this cycle's add. That deposit may then still be changing, by tenfold or more. What one reactant deposits otherwise is named at about that share, and etching is a net loss of the metal. Such rates assume an endless supply of gas. Self-limited growth needn't be saturated, since the cycle may clear the residues that stop a reactant by itself. A window is where growth is self-limited, the metal's share of the deposit is within 9 at.% of the film's, the precursor doesn't go on depositing with its residues, and no foreign solid is named. One is named only if it's favoured at the end of every dose (in unlimited growth, of the precursor's), among the elements and the incomplete set of compounds, nearly all binary, that were calculated. The face also has to hold over one atom a nm² of each of its foreign elements, even if only in whole ligands, so a solid may be favoured within a window too. Of several, the one that gains most for each of its atoms is named, though another may be more stable. Where the cycles swing, and no solid passes that test in all of them, one that passes it in over half of them is named. Wherever growth passed those tests as self-limited, up to five cycles were also run with the precursor's dose 100 times as long, and likewise with that of any co-reactant with Al or Zn. The precursor's part of a deposit is its metal, and that co-reactant's is all the rest. Unless that part was then under 4.5 atoms a nm², or under 7.5 times the usual growth, whole runs followed with the dose 10 and 100 times as long, and one that swings gives its mean. A rise from one length to the next is steep if each usual dose's length adds over 0.15 atoms a nm², and over a quarter of the usual growth. Growth doesn't count as self-limited where that part passes 45 atoms a nm² (80 for the precursor on a metal, with a co-reactant of Si or B, or with one of Al or Zn where the precursor alone deposits under 0.15) with or after a steep rise, even if it then levels off. Where the hundredfold dose gave under 45, but over 13.5 and over 22.5 times the usual growth, a dose 1,000 times as long was run too, which counts only if its own rise is steep. All those runs start from the clean face, which a longer dose can poison sooner, so a rise can be missed. The amounts are given up to 400 °C, and not for the further runs. All four functionals put every checked deposition from a halide, a carbonyl or RuO4 too far uphill, by about half of its enthalpy's mean size, so a lack of growth, or etching, may be false even where they agree.", "doubt": "Any metal from the precursor by itself grows at this compound face's rates, though it would soon cover the face, so such growth may be false. The precursor's carbon has no sink in the model's main runs, so any that stays shuts the face, and limits the growth by assumption. A lack of deposition by the precursor alone, or a window's upper end, is therefore no sign that it's stable. In the other limit, if its carbon can also become graphite with no barrier, which may be too easy, the precursor alone first goes on depositing at 325 °C in rev-vdW-DF2. Only bare C atoms and chains become graphite, so any other fragments can jam the face, and delay that by over 100 K. Growth counts as self-limited at 350 to 375 °C in rev-vdW-DF2; 350 °C in r²SCAN+rVV10, but may not be saturated, since at up to 100 K less the deposit rises steeply with a longer dose. In rev-vdW-DF2 at 375 to 400 °C a dose converts or removes nearly all of the main solid in the one layer within reach, so with a deeper reach it might go on.", "rev-vdW-DF2": {"outcomes": {"50 °C": "no growth of NiSi", "75 to 200 °C": "no growth of NiSi, with solid C favoured", "225 °C": "self-limited growth, with solid C favoured", "250 to 275 °C": "self-limited growth, off the film's composition, with solid C favoured", "300 °C": "growth, off the film's composition, with solid C favoured; the deposit rises steeply with a longer dose of Ni(CH2CHCH2)2, to several layers", "325 °C": "growth, off the film's composition, with solid SiC favoured; the deposit rises steeply with a longer dose of Ni(CH2CHCH2)2, to several layers; the precursor by itself deposits more if its residues can form Ni3C (which is unstable to its elements at 300 °C, and so stands for an impure film)", "350 °C": "self-limited growth, off the film's composition, with solid SiC favoured; the precursor by itself deposits more if its residues can form Ni3C (which is unstable to its elements at 300 °C, and so stands for an impure film)", "375 °C": "self-limited growth, off the film's composition, with solid C favoured; a dose converts or removes nearly all of the main solid within reach, so the amounts may depend on that assumed depth; the precursor by itself deposits more if its residues can form Ni3C (which is unstable to its elements at 300 °C, and so stands for an impure film)", "400 to 525 °C": "unlimited growth, off the film's composition, with solid C favoured; a dose converts or removes nearly all of the main solid within reach, so the amounts may depend on that assumed depth; the precursor by itself deposits more if its residues can form Ni3C (which is unstable to its elements at 300 °C, and so stands for an impure film)", "550 to 650 °C": "unlimited growth, off the film's composition, with solid C favoured; the precursor by itself deposits more if its residues can form Ni3C (which is unstable to its elements at 300 °C, and so stands for an impure film)"}, "°C": [100, 150, 200, 250, 300, 350, 400], "Ni in a cycle": [0, 0, 0.044, 0.43, 2.6, 13, 48], "Si in a cycle": [0.032, 0.01, 0.052, 0.85, 5.2, 26, 96], "Ni from the precursor alone, with no sink for its carbon": [0, 0, 0, 0.03, 0.052, 0.97, 3.9], "the same if its residues can form solids": [0, 0, 0, 0.029, 0.52, 7.7, 51], "Ni from the precursor alone, if its residues can form solids, and its carbon graphite, with no barrier": [0, 0, 0, 0.029, 0.058, 1.5, 4.6], "atoms a nm² in a cycle with longer doses of Ni(CH2CHCH2)2": {"250 °C": {"times as long": [1, 10, 100], "Ni": [0.43, 1.7, 13], "Si": [0.85, 3.4, 27]}, "275 °C": {"times as long": [1, 10, 100, 1000], "Ni": [0.95, 5.6, 29, 68], "Si": [1.9, 11, 58, 140]}, "300 °C": {"times as long": [1, 10, 100], "Ni": [2.6, 17, 57], "Si": [5.2, 34, 110]}, "325 °C": {"times as long": [1, 10, 100], "Ni": [6.3, 41, 76], "Si": [13, 82, 150]}}, "C left in broken ligands by its first dose": [11, 17, 19, 19, 16, 7.7, 7.3], "at_200_°C_where_the_cycles_give_no_growth": {"left_on_each_nm2": {"SiCH2CHCH2*": 3.6, "CHCHCH*": 2.7, "CH2*": 0.46, "H*": 0.45}, "most_limiting_step": "CHCHCH* → C2H2* + CH*, in the dose and purge of Si2H6. Its barrier on the bare face is 1.60 eV. Made ten times faster both ways, it raises the growth a few cycles later from 0.044 to 0.13, the most of 14 tried that pile up no residue. Over the last 20 of 200 more cycles the mean growth is 0.13 with that haste, and 0.044 without."}}, "r²SCAN+rVV10": {"outcomes": {"50 °C": "no growth of NiSi", "75 to 225 °C": "no growth of NiSi, with solid C favoured", "250 to 300 °C": "self-limited growth, off the film's composition, with solid C favoured", "325 °C": "growth, off the film's composition, with solid C favoured; the deposit rises steeply with a longer dose of Ni(CH2CHCH2)2, to several layers", "350 °C": "self-limited growth, off the film's composition, with solid C favoured; a dose converts or removes nearly all of the main solid within reach, so the amounts may depend on that assumed depth", "375 to 400 °C": "unlimited growth, off the film's composition, with solid C favoured; a dose converts or removes nearly all of the main solid within reach, so the amounts may depend on that assumed depth", "425 to 525 °C": "unlimited growth, off the film's composition, with solid C favoured; a dose converts or removes nearly all of the main solid within reach, so the amounts may depend on that assumed depth; the precursor by itself deposits more if its residues can form Ni3C (which is unstable to its elements at 300 °C, and so stands for an impure film)", "550 to 650 °C": "unlimited growth, off the film's composition, with solid C favoured; the precursor by itself deposits more if its residues can form Ni3C (which is unstable to its elements at 300 °C, and so stands for an impure film)"}, "°C": [100, 150, 200, 250, 300, 350, 400], "Ni in a cycle": [0, 0, 0.03, 0.42, 3.3, 16, 47], "Si in a cycle": [0, 0.025, 0.044, 0.83, 6.6, 33, 94], "Ni from the precursor alone, with no sink for its carbon": [0, 0, 0.0072, 0.023, 0.046, 0.8, 2.5], "the same if its residues can form solids": [0, 0, 0.0072, 0.023, 0.03, 0.88, 8.7], "Ni from the precursor alone, if its residues can form solids, and its carbon graphite, with no barrier": [0, 0, 0.0072, 0.023, 0.029, 0.9, 3.6], "atoms a nm² in a cycle with longer doses of Ni(CH2CHCH2)2": {"250 °C": {"times as long": [1, 10, 100], "Ni": [0.42, 1.6, 12], "Si": [0.83, 3.3, 24]}, "275 °C": {"times as long": [1, 10, 100], "Ni": [1.1, 5.7, 24], "Si": [2.3, 11, 49]}, "300 °C": {"times as long": [1, 10, 100], "Ni": [3.3, 18, 41], "Si": [6.6, 37, 82]}, "325 °C": {"times as long": [1, 10, 100], "Ni": [7.5, 42, 69], "Si": [15, 83, 140]}}, "still_changing_in_the_last_cycle": "175 to 200 °C", "earlier_cycles_that_did_grow_where_the_last_doesn't,_if_ten_or_more": {"225 °C": 18}, "C left in broken ligands by its first dose": [11, 16, 18, 19, 17, 8.3, 8.1], "at_225_°C_where_the_cycles_give_no_growth": {"left_on_each_nm2": {"CH2*": 5.2, "SiCH2CHCH2*": 3.6, "H*": 2.6, "CHCHCH*": 1.1}, "most_limiting_step": "2 H* → H2*, in the dose and purge of Si2H6. Its barrier on the bare face is 1.52 eV. Made ten times faster both ways, it raises the growth a few cycles later from 0.14 to 0.23, the most of 14 tried that pile up no residue. Over the last 20 of 200 more cycles the mean growth is 0.23 with that haste, and 0.14 without."}}, "optB88-vdW": {"outcomes": {"50 to 75 °C": "no growth of NiSi", "100 to 225 °C": "no growth of NiSi, with solid C favoured", "250 to 275 °C": "self-limited growth, off the film's composition, with solid C favoured", "300 °C": "growth, off the film's composition, with solid C favoured; the deposit rises steeply with a longer dose of Ni(CH2CHCH2)2, to several layers", "325 to 350 °C": "growth, off the film's composition, with solid SiC favoured; the deposit rises steeply with a longer dose of Ni(CH2CHCH2)2, to several layers; the precursor by itself deposits more if its residues can form Ni3C (which is unstable to its elements at 300 °C, and so stands for an impure film)", "375 °C": "growth, off the film's composition, with solid C favoured; a dose converts or removes nearly all of the main solid within reach, so the amounts may depend on that assumed depth; the deposit rises steeply with a longer dose of Ni(CH2CHCH2)2, to several layers; the precursor by itself deposits more if its residues can form Ni3C (which is unstable to its elements at 300 °C, and so stands for an impure film)", "400 to 500 °C": "unlimited growth, off the film's composition, with solid C favoured; a dose converts or removes nearly all of the main solid within reach, so the amounts may depend on that assumed depth; the precursor by itself deposits more if its residues can form Ni3C (which is unstable to its elements at 300 °C, and so stands for an impure film)", "525 to 650 °C": "unlimited growth, off the film's composition, with solid C favoured; the precursor by itself deposits more if its residues can form Ni3C (which is unstable to its elements at 300 °C, and so stands for an impure film)"}, "°C": [100, 150, 200, 250, 300, 350, 400], "Ni in a cycle": [0, 0, 0.026, 0.35, 1.8, 9.1, 37], "Si in a cycle": [0.028, 0.0056, 0.06, 0.7, 3.5, 18, 75], "Ni from the precursor alone, with no sink for its carbon": [0, 0, 0, 0.022, 0.091, 1.1, 4.9], "the same if its residues can form solids": [0, 0, 0, 0.019, 0.1, 5.2, 32], "Ni from the precursor alone, if its residues can form solids, and its carbon graphite, with no barrier": [0, 0, 0, 0.022, 0.092, 1.2, 6.2], "atoms a nm² in a cycle with longer doses of Ni(CH2CHCH2)2": {"250 °C": {"times as long": [1, 10, 100], "Ni": [0.35, 1.3, 8.1], "Si": [0.7, 1.5, 15]}, "275 °C": {"times as long": [1, 10, 100, 1000], "Ni": [0.73, 3.6, 25, 68], "Si": [1.4, 7.2, 49, 140]}, "300 °C": {"times as long": [1, 10, 100], "Ni": [1.8, 11, 58], "Si": [3.5, 22, 120]}, "325 °C": {"times as long": [1, 10, 100], "Ni": [4.5, 29, 75], "Si": [9.0, 58, 150]}, "350 °C": {"times as long": [1, 10, 100], "Ni": [9.1, 58, 100], "Si": [18, 120, 210]}, "375 °C": {"times as long": [1, 10, 100], "Ni": [19, 74, 190], "Si": [37, 150, 380]}}, "C left in broken ligands by its first dose": [11, 14, 19, 19, 16, 7.7, 7.0], "at_225_°C_where_the_cycles_give_no_growth": {"left_on_each_nm2": {"SiCH2CHCH2*": 3.6, "CHCHCH*": 2.6, "H*": 0.75, "CH2*": 0.38}, "most_limiting_step": "CHCHCH* → C2H2* + CH*, in the dose and purge of Si2H6. Its barrier on the bare face is 1.67 eV. Made ten times faster both ways, it raises the growth a few cycles later from 0.12 to 0.29, the most of 13 tried that pile up no residue. Over the last 20 of 200 more cycles the mean growth is 0.29 with that haste, and 0.12 without."}}, "RPBE": {"outcomes": {"50 °C": "no growth of NiSi", "75 to 325 °C": "no growth of NiSi, with solid C favoured", "350 °C": "self-limited growth, with solid C favoured", "375 °C": "unlimited growth, with solid C favoured", "400 °C": "unlimited growth, with solid C favoured; the precursor by itself deposits more if its residues can form Ni3C (which is unstable to its elements at 300 °C, and so stands for an impure film)", "425 °C": "unlimited growth, with solid C favoured", "450 °C": "unlimited growth, with solid C favoured; a dose converts or removes nearly all of the main solid within reach, so the amounts may depend on that assumed depth", "475 °C": "unlimited growth, off the film's composition, with solid C favoured; a dose converts or removes nearly all of the main solid within reach, so the amounts may depend on that assumed depth", "500 to 650 °C": "unlimited growth, off the film's composition, with solid C favoured; the precursor by itself deposits more if its residues can form Ni3C (which is unstable to its elements at 300 °C, and so stands for an impure film)"}, "°C": [100, 150, 200, 250, 300, 350, 400], "Ni in a cycle": [0, 0, 0, 0, 0.019, 0.61, 1.7], "Si in a cycle": [0, 0.011, 0.024, 0.054, 0.038, 0.62, 1.6], "Ni from the precursor alone, with no sink for its carbon": [0, 0, 0, 0, 0, 0.099, 1.4], "the same if its residues can form solids": [0, 0, 0, 0, 0, 0.11, 1.9], "Ni from the precursor alone, if its residues can form solids, and its carbon graphite, with no barrier": [0, 0, 0, 0, 0, 0.25, 3.7], "still_changing_in_the_last_cycle": "75, 200 and 275 °C", "earlier_cycles_that_did_grow_where_the_last_doesn't,_if_ten_or_more": {"275 °C": 12, "300 °C": 10, "325 °C": 24}, "C left in broken ligands by its first dose": [2.5, 5.3, 9.2, 8.4, 8.1, 7.1, 1.7], "at_325_°C_where_the_cycles_give_no_growth": {"left_on_each_nm2": {"Si*": 2.6, "CHCHCH*": 2.2, "C*": 0.17, "C2*": 0.14}, "most_limiting_step": "CHCHCH* → C2H2* + CH*, in the dose and purge of Si2H6. Its barrier on the bare face is 1.78 eV. Made ten times faster both ways, it raises the growth a few cycles later from 0.15 to 0.67, the most of 17 tried that pile up no residue. Over the last 20 of 200 more cycles the mean growth is 1.1 with that haste, and 0.15 without."}}, "rev-vdW-DF2, if every adsorbate crowds every other": {"50 to 100 °C": "no growth of NiSi", "125 to 275 °C": "no growth of NiSi, with solid C favoured", "300 °C": "self-limited growth, with solid C favoured", "325 to 350 °C": "self-limited growth, off the film's composition, with solid C favoured", "375 to 600 °C": "no growth of NiSi", "625 to 650 °C": "unlimited growth, off the film's composition, with solid C favoured"}}, "one_simulated_cycle": {"about": "Cycle 7 of rev-vdW-DF2's simulation at 300 °C, on each nm². Only the largest amounts are given.", "doses": [{"dose": "Ni(CH2CHCH2)2", "gases_given_off_less_taken_up": {"C2H2(g)": 5.3, "H2(g)": 3.5, "Ni(CH2CHCH2)2(g)": -2.6}, "left_after_its_purge": {"Si*": 6.2, "CHCHCH*": 2.5, "SiCH2CHCH2*": 1.6, "C*": 0.18, "H*": 0.097}, "change_in_solids": {"NiSi2(s)": 2.6, "NiSi(s)": 0.032}}, {"dose": "Si2H6", "gases_given_off_less_taken_up": {"H2(g)": 9.5, "Si2H6(g)": -2.6, "C2H2(g)": 2.5}, "left_after_its_purge": {"Si*": 13, "CHCHCH*": 2.3, "C2H2*": 0.23, "C*": 0.16, "CH*": 0.065}, "change_in_solids": {"NiSi2(s)": 0.032, "NiSi(s)": -0.032}}]}, "simulated_window_up_to_400_°C": {"rev-vdW-DF2": "none", "r²SCAN+rVV10": "none", "optB88-vdW": "none", "RPBE": "none", "agreement": "No functional has one.", "rev-vdW-DF2, if every adsorbate crowds every other": "none", "self-limited growth, without the window's other conditions": {"rev-vdW-DF2": "225 to 275 and 350 to 375 °C", "r²SCAN+rVV10": "250 to 300 and 350 °C", "optB88-vdW": "250 to 275 °C", "RPBE": "350 °C"}}}